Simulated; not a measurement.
{"formula": "AgSbS2", "space_group": "P2_1/m", "property": "Bader charges", "method": {"name": "r²SCAN+rVV10, with Bader's analysis of the density", "program": "our DFT code", "known_error": "In our tests on over 100 crystals, our DFT code's and VASP's mean charges of an element differed by 0.01 e in the median, and by about 0.3 e at most, in perchlorates, where our DFT code's match a calculation with all the electrons."}, "notes": ["A Bader charge is not an oxidation state: in a salt it's usually smaller, and in an alloy it also counts how the atoms share the space.", "Our own script averages the atoms' charges, and gives any maximum of the density on a bond between two like atoms of a non-metal or metalloid to those atoms.", "The values leave out spin–orbit coupling.", "The remaining notes are on the crystal's structure and ground state.", "r²SCAN+rVV10 puts Cu's and Ag's filled d levels too high, so such a compound's gap is typically 0.6 to 1.1 eV too narrow, and can close."], "caution": "The crystal's structure or ground state is in some doubt; see the notes after the results.", "structure": {"cell": {"a": 7.788, "b": 3.852, "c": 6.059, "beta": 82.1}, "sites": [["Ag", "2e", -0.0506, 0.25, 0.1906], ["Sb", "2e", 0.5925, 0.25, 0.7108], ["S", "2e", 0.1879, 0.25, 0.4067], ["S", "2e", 0.6611, 0.25, 0.0929]], "relaxed_in": "r²SCAN+rVV10", "starting_structure": "a calculated one from the Alexandria database"}, "values": {"mean_charges_e": {"Ag": 0.4, "Sb": 1.23, "S": -0.82}, "mean_basin_volumes_Å3": {"Ag": 21.1, "Sb": 20.6, "S": 24.2}}, "ground_state": {"method": "r²SCAN+rVV10", "program": "our DFT code", "energy_above_hull_meV_per_atom": 45, "magnetic_order": "none"}, "notes_on_the_results": {"notes": ["The remaining notes are on the crystal's structure and ground state.", "The crystal's relaxation moved far from the starting structure.", "The crystal lies 45 meV per atom above another structure of this formula, a measured one (COD 9002733) in space group C2/c."]}, "run_times": {"this_property": ["Our DFT code, r²SCAN+rVV10 single point with Bader charges (8 atoms, 210 k-points): 15 s on 4 vCPUs (AMD EPYC)."]}}